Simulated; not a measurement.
{"formula": "MgMn2S4", "space_group": "I4_1/amd", "property": "refractive index and optical absorption", "method": {"name": "r²SCAN by independent particles, moved to HSE06's gap, without excitons, local fields, phonons or spin–orbit coupling", "program": "dft", "known_error": "We have no test on magnets, and in our tests on 54 other crystals with direct gaps over 1.2 eV, it missed the refractive index measured below the gap by 3% on average."}, "notes": ["HSE06 can hold up moments and open a false gap in a compound that is really a metal, as many with one d electron or a mixed valence are.", "The onsets share the error of HSE06's gap. In our tests on 44 magnetic insulators of 3d metals, HSE06 missed the measured gap, mostly an edge of absorption, by 0.7 eV on average, and was usually too wide.", "Coordinates of k are in the reciprocal axes of the conventional cell.", "The remaining notes are on the crystal's structure and ground state.", "r²SCAN can choose the wrong magnetic order, or give one to a crystal that really has none."], "caution": "Some of these results are doubtful; see the notes after them.", "values": {"refractive_index_at_long_wavelengths": 2.94, "electronic_permittivity": 8.65, "refractive_index_at_589_nm": 2.63, "refractive_index_at_589_nm_by_polarisation": {"across c": 2.96, "along c": 1.81}, "birefringence_at_long_wavelengths": 0.259, "birefringence_at_589_nm": 1.233, "abbe_number": null, "onset_of_direct_absorption_at_1_per_μm_eV": 1.2, "onset_above_band_gap_eV": 0.27, "onset_of_direct_absorption_at_10_per_μm_eV": 1.48, "direct_absorption_at_589_nm_per_μm": 13, "efficiency_of_an_ideal_solar_cell_0.5_μm_thick_by_direct_absorption_percent": 24.1}, "structure": {"origin_choice": 2, "cell": {"a": 6.927, "c": 11.432}, "sites": [["Mg", "4a", 0, 0.75, 0.125], ["Mn", "8d", 0, 0, 0.5], ["S", "16h", 0, 0.0196, 0.2624]], "relaxed_in": "r²SCAN", "starting_structure": "a calculated one from the Materials Project"}, "ground_state": {"method": "r²SCAN", "program": "dft", "energy_above_hull_meV_per_atom": 47, "magnetic_order": "antiferromagnetic"}, "notes_on_the_results": {"notes": ["Every transition is moved up by 0.72 eV, which makes the least direct gap 1.04 eV, as in HSE06. The band gap in HSE06 is 0.93 eV, and without phonons nothing is absorbed between the two.", "The transition across r²SCAN's least direct gap, at a point near k = (0.47, 0.47, 0.5), is forbidden or nearly so: its Kane energy 2|p|²/m is under 0.01 eV. The first transition at that point whose mean Kane energy is 1 eV or more lies 2.20 eV higher.", "Some polarisation reaches 1 per μm at 1.19 eV, and at 1.39 eV all of them do, a spread of 0.21 eV. By axis, it is first reached at 1.35 eV across c and 1.19 eV along c.", "Up to 8 eV, the mean ε₂, smoothed by 0.1 eV, has 5 peaks, of which the lowest in energy and the most prominent are 5.2 at 1.8 eV, 6.2 at 2.8 eV, 7.4 at 3.3 eV and 8.7 at 4.8 eV.", "Light of 589 nm lies above the direct gap, so the index there is the real part of a complex one, which we haven't tested and which can change fast with the wavelength. The mean index rises by 0.5222 from 656 to 486 nm, for an Abbe number of 3.1, which doesn't count, since the crystal absorbs at or near those wavelengths.", "Sunlight (AM1.5G) offers 51.6 mA/cm² above the band gap of 0.93 eV, of which a film 500 nm thick on a mirror, with no reflection at its front, absorbs 40.8 by direct transitions. With only the radiative loss of a perfect absorber with that gap, a film's efficiency would be 24.1%. That is as uncertain as the absorption near the edge.", "The shift exceeds the gap that it corrects, so the strength of the absorption near the edge is uncertain. Where that absorption is strong, the index is uncertain too, even at long wavelengths. In a magnet one shift for all transitions is crude, and those within an ion's own shell, which colour many such crystals, are missing. Its magnetic order, with its orbitals, has less symmetry than the given structure, and so adds to any difference between polarisations. Domains, or warmth, would average that part out.", "The order of its spins splits polarisations that the given structure makes alike, so the spread of the onsets is unsure, and the birefringence may owe something to that order.", "The remaining notes are on the crystal's structure and ground state.", "In rougher runs, whose k-points may differ, another magnetic order lies only 3.9 meV per Mn above the one that is given, and has a gap in r²SCAN that is about 0.6 eV wider.", "In its magnetic order, a distortion strains the crystal by up to 0.8% and shifts atoms by up to 0.01 Å, which is averaged out in the structure that is given.", "Calculated moments can open a gap as narrow as this crystal's in one that is really a metal, as r²SCAN's do in TaSe₂, though a real gap may also be wider."]}, "run_times": {"this_property": ["HSE06 single point with band energies, 2 runs (14 atoms, 3×3×3 k-mesh, spin-polarised): 22 s (bands at 6 k-points) and 29 s (bands at 8 k-points) on 16 vCPUs.", "PBEsol+U single point, 2 runs (14 atoms, 16 k-points, spin-polarised): 14 to 16 s each on 4 vCPUs (Intel Xeon).", "PBEsol+U search for the lowest filling of the orbitals (14 atoms, 16 k-points, spin-polarised, light settings): 5 s on 4 vCPUs (AMD EPYC 9R45).", "r²SCAN single point with independent-particle optics (14 atoms, 128 k-points, 138 bands, k·p interpolation between the k-points, spin-polarised): 49 s on 16 vCPUs (AMD EPYC).", "r²SCAN single point with independent-particle optics (14 atoms, 128 k-points, 1 k-point for the optics, 38 empty bands, spin-polarised): 51 s on 16 vCPUs (Intel Xeon).", "Together these used 43 vCPU-minutes."]}}